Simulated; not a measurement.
{"formula": "Rb4PdO4", "space_group": "C2/m", "property": "Bader charges", "method": {"name": "r²SCAN, with Bader's analysis of the density", "program": "our DFT code", "known_error": "In our tests on over 100 crystals, our DFT code's and VASP's mean charges of an element differed by 0.01 e in the median, and by about 0.3 e at most, in perchlorates, where our DFT code's match a calculation with all the electrons."}, "notes": ["Sites are numbered by element in the order of the structure's list, and are given only where an element's atoms differ by 0.05 e or more.", "A range is over the atoms of one site, which the magnetic order or its distortion makes unlike.", "A Bader charge is not an oxidation state: in a salt it's usually smaller, and in an alloy it also counts how the atoms share the space.", "Our own script averages the atoms' charges, and gives any maximum of the density on a bond between two like atoms of a non-metal or metalloid to those atoms.", "Electrons between the atoms, as in an electride, count as an atom's unless the density has a maximum there.", "The remaining notes are on the crystal's structure and ground state.", "Without a U, r²SCAN can turn an insulating oxide or halide with moments into a metal.", "r²SCAN can give a metal moments that are too large, or that the real one lacks, and can choose the wrong order."], "caution": "The crystal's structure or ground state is in some doubt; see the notes after the results.", "values": {"mean_charges_e": {"Rb": 0.82, "Pd": 1.09, "O": -1.1}, "charges_of_unlike_sites_e": {"O": {"from": -1.14, "to": -1.05}}, "mean_basin_volumes_Å3": {"Rb": 25.6, "Pd": 17.1, "O": 17.0}}, "structure": {"cell": {"a": 9.509, "b": 6.519, "c": 6.292, "beta": 104.93}, "sites": [["Rb", "4i", 0.1871, 0, 0.5917], ["Rb", "4i", 0.3761, 0, 0.1455], ["Pd", "2a", 0, 0, 0], ["O", "8j", 0.1045, 0.2103, 0.1982]], "relaxed_in": "r²SCAN", "starting_structure": "a calculated one, made by putting other elements into a structure from the Materials Project or the Crystallography Open Database and relaxing it with the learned potential PET-OMat"}, "ground_state": {"method": "r²SCAN", "program": "our DFT code", "energy_above_hull_meV_per_atom": 21, "magnetic_order": "ferromagnetic", "kind_of_order_is_decided_in_this_method": false}, "notes_on_the_results": {"notes": ["The remaining notes are on the crystal's structure and ground state.", "The magnetic order is undecided, since the lowest states are too close to rank with confidence.", "A distortion to a lower symmetry strains the crystal by up to 0.3% and shifts atoms by up to 0.05 Å, which is averaged out in the structure that is given."]}, "run_times": {"this_property": ["Our DFT code, r²SCAN single point with Bader charges (18 atoms, 270 k-points, spin-polarised): 1.8 min on 16 vCPUs (Intel Xeon)."]}}